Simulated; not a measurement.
{"formula": "Sc4CP2", "space_group": "Pbam", "property": "relaxed structure and formation energy", "method": {"name": "r²SCAN", "program": "dft", "known_error": "On compounds other than oxides and halides in our tests, it missed measured formation enthalpies by 0.06 eV per atom and volumes by 1.6% on average. Its competing phases and elements may have used any of our builds. Put on one zero, their energies agreed within 0.13 meV per atom in nine of ten, but about one magnetic run in fifty ended in another state."}, "notes": ["A learned potential took the relaxation's first steps, and DFT finished it. No distortion of lower symmetry was looked for, except any that an order of spins or orbitals brings, so the crystal may be unstable against one.", "The hull is built from a list of measured and predicted phases of these elements, in the same method. Most of those were relaxed by a learned potential and then loosely by DFT, which in a few left the potential's cell as it was.", "In our tests the cohesive energies of 22 transition metals missed by 0.4 eV per atom on average, and a compound carries its elements' errors in proportion.", "The states at the Fermi level are averaged over about 0.1 eV.", "A label such as Sc1 counts that element's sites, in the structure's order.", "Our list of phases has no other structure of this formula, so none was compared."], "caution": "Some of these results are doubtful; see the notes after them.", "structure": {"cell": {"a": 6.512, "b": 10.459, "c": 3.684}, "sites": [["Sc", "4g", 0.1233, 0.1966, 0], ["Sc", "4h", 0.218, 0.9471, 0.5], ["C", "2a", 0, 0, 0], ["P", "4h", 0.0863, 0.6787, 0.5]], "relaxed_in": "r²SCAN", "before_relaxation": {"source": "a calculated one from the Alexandria database", "space_group": "Pbam", "cell": {"a": 6.517, "b": 10.455, "c": 3.692}, "sites": [["Sc", "4g", 0.1272, 0.1964, 0], ["Sc", "4h", 0.2168, 0.9471, 0.5], ["C", "2a", 0, 0, 0], ["P", "4h", 0.0848, 0.6807, 0.5]]}}, "values": {"formation_energy_eV_per_atom": -1.225, "energy_above_hull_meV_per_atom": 13, "cohesive_energy_eV_per_atom": 5.58, "band_gap_eV": 0.0, "states_at_fermi_level_per_eV_per_atom": 0.58, "unenhanced_sommerfeld_coefficient_mJ_per_K2_per_mol_of_atoms": 1.36, "density_g_per_cm3": 3.36, "volume_Å3_per_atom": 17.92, "magnetic_order": "ferromagnetic", "kind_of_order_is_decided_in_this_method": false, "net_moment_μB_per_formula_unit": 1.22, "dimensions_of_bonding": 3, "is_polar": false, "nearest_neighbours_Å": {"Sc–C": 2.21, "Sc–P": 2.64}, "neighbours": {"Sc1": "1 C at 2.21 Å, 4 P (2 at 2.64 and 2 at 2.65 Å) and 10 Sc at 3.25 to 3.68 Å", "Sc2": "2 C at 2.39 Å (101° apart), 3 P (2 at 2.74 and 1 at 2.93 Å) and 9 Sc at 3.05 to 3.68 Å [distorted ScC₂P₃ trigonal bipyramid]", "C": "6 Sc (2 at 2.21 and 4 at 2.39 Å)", "P": "7 Sc at 2.64 to 2.93 Å"}, "lowest_mixture_of_other_formulas": [{"formula": "Sc4C2P", "space_group": "Cmcm", "share_of_atoms": 0.5, "formation_energy_eV_per_atom": -0.976, "structure_is_from": "OQMD"}, {"formula": "Sc3P2", "space_group": "Pnma", "share_of_atoms": 0.357, "formation_energy_eV_per_atom": -1.425, "structure_is_from": "the Materials Project"}, {"formula": "ScP", "space_group": "Fm-3m", "share_of_atoms": 0.143, "formation_energy_eV_per_atom": -1.693, "structure_is_from": "the Materials Project"}], "energy_above_that_mixture_meV_per_atom": 13}, "notes_on_the_results": {"notes": ["Through its 1 C and 4 P, Sc1 shares edges with 10 Sc, and corners with 9 Sc (Sc–C/P–Sc 131 to 180°). Through its 2 C and 3 P, Sc2 shares edges with 8 Sc, and corners with 12 Sc (Sc–C/P–Sc 101 to 180°).", "The formation energy is relative to hcp Sc (ferromagnetic in r²SCAN, unlike the real metal; the moments lower that metal by about 40 meV per Sc atom), graphite and black P (measured enthalpies usually start from red P or else from white P, which lies higher).", "The relaxed crystal is itself among the listed phases, one from Alexandria.", "The magnetic order is undecided, since a rougher run with opposed spins, which are slight within the atomic spheres, ended near or below parallel spins and wasn't followed up. DFT often gives a metal weak moments that the real one lacks, so this one's may not be real."]}, "run_times": {"relaxation_and_ground_state": ["The learned potential PET-MAD, first guess at the structure, which DFT may not use (14 atoms): 15 s on 4 vCPUs (AMD EPYC).", "r²SCAN single point, 5 runs (14 atoms): from 12 s (120 k-points, light settings) to 95 s (120 k-points, spin-polarised, light settings) on 4 vCPUs (AMD EPYC), summing to 3.5 min.", "r²SCAN single point, 17 runs: from 8 s (14 atoms, 144 k-points, spin-polarised, light settings) to 63 s (28 atoms, 75 k-points, spin-polarised, light settings) on 16 vCPUs (AMD EPYC), summing to 8.1 min.", "r²SCAN relaxation, 2 runs (14 atoms, 150 k-points): 9 s (4 steps) and 22 s (spin-polarised, 5 steps) on 16 vCPUs (AMD EPYC).", "r²SCAN single point with band energies (14 atoms, 352 k-points, bands at 179 k-points, spin-polarised): 43 s on 16 vCPUs (AMD EPYC).", "Together these used 2.7 vCPU-hours."]}}